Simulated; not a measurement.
{"formula": "NaLiZrSe3", "space_group": "P2_1/m", "property": "band gap", "method": {"name": "HSE06, without phonons or spin–orbit coupling, but for the values that name the coupling", "program": "dft", "known_error": "In our tests on 150 semiconductors to which it gave 1 to 4 eV, HSE06 missed the measured gap by 0.3 eV on average, and was up to about 1 eV too narrow in ionic ones."}, "notes": ["In our tests on 16 gaps under 4 eV, HSE06 with the coupling was 0.2 eV narrower than measured on average, and it can be 1 eV narrower in an ionic crystal.", "Coordinates of k are in the reciprocal axes of the conventional cell."], "structure": {"cell": {"a": 7.32, "b": 3.932, "c": 10.091, "beta": 100.25}, "sites": [["Na", "2e", 0.1148, 0.25, 0.1654], ["Li", "2e", 0.8291, 0.25, 0.4442], ["Zr", "2e", 0.3753, 0.25, 0.8207], ["Se", "2e", 0.0464, 0.25, 0.6775], ["Se", "2e", 0.4952, 0.25, 0.3143], ["Se", "2e", 0.7171, 0.25, 0.0065]], "relaxed_in": "r²SCAN", "starting_structure": "a calculated one from the Alexandria database"}, "values": {"band_gap_eV": 1.87, "gap_type": "indirect", "valence_top_at": "Γ", "conduction_bottom_at": "zone-boundary point k = (0, 0, 0.5)", "least_direct_gap_eV": 1.93, "least_direct_gap_at": "Γ", "band_gap_with_spin_orbit_eV": 1.8}, "ground_state": {"method": "r²SCAN", "program": "dft", "energy_above_hull_meV_per_atom": 28, "band_gap_eV": 1.45, "magnetic_order": "none"}, "notes_on_the_results": {"notes": ["The gap with spin–orbit coupling is HSE06's, less the 0.07 eV that the coupling takes from the gap in r²SCAN on this structure."]}, "run_times": {"this_property": ["HSE06 single point with band energies (12 atoms, 70 k-points, bands at 4 k-points): 54 s on 16 vCPUs (Intel Xeon).", "r²SCAN+SOC single point with band energies (12 atoms, 36 k-points, with a search for the band edges over many further k-points): 19 s on 16 vCPUs (Intel Xeon).", "Together these used 19 vCPU-minutes.", "Of these, the runs added for a study of the band edges with spin–orbit coupling (methods run: r²SCAN+SOC) used 5.1 vCPU-minutes.", "A calculation may also rest on runs that weren't added for it."]}}